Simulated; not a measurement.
{"formula": "Ni2HfSn", "space_group": "Fm-3m", "property": "relaxed structure and ground state", "method": {"name": "r²SCAN+D3", "program": "dft", "in_general": "The crystal is relaxed with density functional theory in a plane-wave PAW code, using r²SCAN+D3, with spin. That is r²SCAN, a meta-GGA functional, with the D3(BJ) correction for dispersion forces. DFT starts from a learned potential's guess (PET-MAD or PET-OMat) where that lies near the starting structure, and from the starting structure too where the guess goes far. A few collinear magnetic orders are tried wherever a moment survives, and the relaxation keeps the starting symmetry unless such an order lowers it. All this is at 0 K, for perfectly ordered crystals, without zero-point energy, spin–orbit coupling or a Hubbard U. D3 adds an attraction between pairs of atoms, whose strength goes by their elements and their numbers of neighbours. It is used with Becke–Johnson damping and without its three-body term. D4 has one, but its pair terms differ too, since they depend on charges and have other fitted numbers. In the binding between layers, chains or molecules, that difference outweighed the triples in about half of 38 crystals that we compared. For some elements the pairs' strength can change abruptly with the number of neighbours, which put steps of up to 75 meV per atom in the energies of their measured crystals as we scaled the cells. Such steps turned up with Cr, Mn, Fe, Co, Ni, Ge, Mo, Tc, Ru, Pd, In, Sn, W, Re, Tl and Pb, though seldom with some of them.", "caveats": ["Grey tin, the reference for Sn, really lies about 0.02 eV per atom below white tin, the metal (Mehl et al., arXiv:2010.07168), and r²SCAN makes that 0.13. So a metal's formation energy can be about 0.1 eV too high for each Sn atom, as our fit to measured intermetallics also finds, with a wide scatter. That changes its energy above competing phases only as far as elemental Sn is one of those competing phases."]}, "notes": ["Grey tin, the reference for Sn, really lies about 0.02 eV per atom below white tin, the metal (Mehl et al., arXiv:2010.07168), and r²SCAN makes that 0.13. So a metal's formation energy can be about 0.1 eV too high for each Sn atom, as our fit to measured intermetallics also finds, with a wide scatter. That changes its energy above competing phases only as far as elemental Sn is one of those competing phases.", "The dispersion term of r²SCAN+D3 can change abruptly with an atom's number of neighbours. As we scaled measured crystals' cells, this put steps of up to 15 meV per atom in the energies of some with Ni, and of up to 6 meV per atom in the energies of some with Sn. We didn't check this crystal or its elements' references for such a step. One could make its cell and energy wrong."], "values": {"volume_Å3_per_atom": 14.87, "density_g_per_cm3": 11.57, "formation_energy_eV_per_atom": -0.509, "band_gap_eV": 0.0, "magnetic_order": "none"}, "structure": {"cell": {"a": 6.197}, "sites": [["Ni", "8c", 0.25, 0.25, 0.25], ["Hf", "4a", 0, 0, 0], ["Sn", "4b", 0.5, 0.5, 0.5]], "relaxed_in": "r²SCAN+D3", "starting_structure": "a measured one from the Crystallography Open Database", "before_relaxation": {"space_group": "Fm-3m", "cell": {"a": 6.24}, "sites": [["Ni", "8c", 0.25, 0.25, 0.25], ["Hf", "4a", 0, 0, 0], ["Sn", "4b", 0.5, 0.5, 0.5]]}}, "measured": ["Measured at an unlisted temperature: a = 6.240 Å (Journal of Magnetism and Magnetic Materials 30, 374, 1983; COD 1523151). The relaxed volume is 2.0% smaller."], "notes_on_the_results": {"notes": ["Relaxed Ni₂HfSn: space group Fm-3m, 4 atoms in the primitive cell, 14.87 Å³ per atom, 11.57 g/cm³", "Neighbours: Ni has 4 Hf at 2.68 Å, 4 Sn at 2.68 Å and 6 Ni at 3.10 Å. Hf has 8 Ni at 2.68 Å and 6 Sn at 3.10 Å. Sn has 8 Ni at 2.68 Å and 6 Hf at 3.10 Å.", "Formation energy: −0.509 eV per atom, from ferromagnetic fcc Ni (space group Fm-3m), hcp Hf (space group P6_3/mmc) and grey Sn (space group Fd-3m).", "Magnetism: no moments. No lower state came from starting with parallel spins.", "Band gap (r²SCAN+D3): none, so it is a metal. The density of states at the Fermi level, averaged over about 0.1 eV, is 0.46 per eV per atom."]}, "run_times": {"this_calculation": ["r²SCAN+D3 single point, 4 runs (4 atoms): from 4 s (5×5×5 k-mesh, spin-polarised) to 7 s (8×8×8 k-mesh, spin-polarised, light settings) on 4 vCPUs (Intel Xeon), summing to 21 s.", "r²SCAN+D3 relaxation, 2 runs (4 atoms): 7 s (9×9×9 k-mesh, 5 steps) and 12 s (15×15×15 k-mesh, 2 steps) on 4 vCPUs (Intel Xeon).", "r²SCAN+D3 single point with band energies (4 atoms, 9×9×9 k-mesh, bands at 132 k-points): 11 s on 4 vCPUs (Intel Xeon).", "s-dftd3, D3 dispersion energies at several volumes (4 atoms): 1 s on 4 vCPUs (AMD EPYC).", "Together these used 3.5 vCPU-minutes."]}}